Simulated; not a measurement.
{"formula": "Ta6Zn7", "space_group": "R-3m", "property": "phonon spectrum", "method": {"name": "harmonic phonons by finite displacements in r²SCAN", "program": "The DFT code for the forces and phonopy 4.13 for the interpolation, with our own scripts for the force constants and sums", "known_error": "In our tests on crystals that r²SCAN makes metals without moments, the entropy at 298 K was typically 2% from the measured one and at worst 13% too low (13 crystals), the highest optical frequency at Γ, without any longitudinal shift, typically 4% and at worst 14% (14), and the zone's boundary wasn't tested."}, "notes": ["The force constants are from frozen waves at 8 distinct wavevectors, on a superlattice that is at least 20 Å across.", "The electrons are smeared by 0.15 eV, which weakens any anomaly that comes from the Fermi surface.", "The sums over the modes are given whether or not the crystal survives to each temperature, and leave out anharmonicity, thermal expansion and the electrons' part.", "The k-points can move a metal's low modes far: in our tests a denser mesh raised one by half in one metal, and made a large imaginary one real in another.", "An instability that the Fermi surface causes between the calculated wavevectors could be missed, as could a weak one to a uniform strain.", "The Debye temperature is that of a Debye spectrum with the same mean frequency, and can lie far from the usual one, which rests on the sound waves.", "The dispersion's lines are in the reciprocal axes of the conventional cell, and run from Γ up to the wave that doubles the primitive cell. A point with * is interpolated, which is least sure for the lowest branches, and can make a real mode imaginary.", "Wavevectors q are in the reciprocal axes of the conventional cell.", "The values leave out spin–orbit coupling."], "structure": {"cell": {"a": 5.016, "c": 27.309}, "sites": [["Ta", "6c", 0, 0, 0.1648], ["Ta", "6c", 0, 0, 0.3506], ["Ta", "6c", 0, 0, 0.4544], ["Zn", "3a", 0, 0, 0], ["Zn", "18h", 0.1641, 0.8359, 0.7419]], "relaxed_in": "r²SCAN", "starting_structure": "a calculated one from the Materials Project"}, "values": {"has_imaginary_modes": false, "highest_frequency_cm-1": 307, "optical_frequencies_at_gamma_cm-1": [80, 80, 90, 90, 117, 117, 118, 132, 134, 134, 134, 134, 134, 141, 143, 144, 144, 144, 155, 155, 155, 155, 160, 173, 173, 182, 196, 196, 219, 238, 240, 240, 241, 241, 297, 307], "frequencies_at_zone_boundary_cm-1": {"q = (0, 0, 3/2)": [47, 47, 48, 48, 83, 97, 103, 103, 113, 113, 113, 129, 131, 131, 135, 135, 140, 140, 143, 150, 150, 152, 152, 162, 162, 162, 164, 164, 197, 198, 198, 221, 236, 239, 239, 243, 243, 298, 306], "q = (1/2, 0, 1/2)": [85, 86, 92, 96, 100, 115, 118, 119, 119, 122, 126, 128, 128, 132, 132, 136, 139, 142, 142, 144, 145, 156, 172, 177, 183, 184, 189, 190, 200, 202, 202, 205, 209, 212, 222, 230, 246, 268, 281], "q = (0, 1/2, 1)": [90, 90, 94, 97, 100, 108, 112, 115, 116, 118, 122, 126, 127, 132, 138, 139, 140, 140, 141, 142, 148, 160, 165, 176, 184, 190, 192, 192, 193, 202, 203, 205, 209, 217, 218, 231, 246, 269, 280]}, "dispersion_cm-1": {"(ζ, 0, 0)": {"ζ = 0": [0, 0, 0, 80, 80, 90, 90, 117, 117, 118, 132, 134, 134, 134, 134, 134, 141, 143, 144, 144, 145, 155, 155, 155, 155, 160, 173, 173, 182, 196, 196, 219, 238, 240, 240, 241, 241, 297, 307], "ζ = 3/4": [62, 65, 79, 85, 95, 101, 104, 112, 118, 121, 123, 124, 129, 130, 132, 140, 141, 142, 146, 147, 150, 156, 161, 164, 166, 170, 172, 172, 190, 197, 202, 221, 227, 230, 232, 238, 242, 285, 295], "ζ = 3/2": [90, 90, 94, 97, 100, 108, 112, 115, 116, 118, 122, 126, 127, 132, 138, 139, 140, 140, 141, 142, 148, 160, 165, 176, 184, 190, 192, 192, 193, 202, 203, 205, 209, 217, 218, 231, 246, 269, 280]}, "(ζ, ζ, 0)": {"ζ = 0": [0, 0, 0, 80, 80, 90, 90, 117, 117, 118, 132, 134, 134, 134, 134, 134, 141, 143, 144, 144, 145, 155, 155, 155, 155, 160, 173, 173, 182, 196, 196, 219, 238, 240, 240, 241, 241, 297, 307], "ζ = 1/3*": [88, 95, 99, 99, 109, 111, 115, 117, 119, 121, 121, 123, 127, 131, 132, 136, 138, 139, 145, 148, 162, 166, 176, 176, 180, 182, 182, 183, 185, 202, 203, 204, 216, 217, 232, 239, 253, 253, 268], "ζ = 1/2": [90, 90, 94, 97, 100, 108, 112, 115, 116, 118, 122, 126, 127, 132, 138, 139, 140, 140, 141, 142, 148, 160, 165, 176, 184, 190, 192, 192, 193, 202, 203, 205, 209, 217, 218, 231, 246, 269, 280]}, "(0, 0, ζ)": {"ζ = 0": [0, 0, 0, 80, 80, 90, 90, 117, 117, 118, 132, 134, 134, 134, 134, 134, 141, 143, 144, 144, 145, 155, 155, 155, 155, 160, 173, 173, 182, 196, 196, 219, 238, 240, 240, 241, 241, 297, 307], "ζ = 3/4*": [24, 24, 47, 68, 68, 98, 98, 115, 115, 115, 123, 130, 132, 132, 135, 135, 141, 143, 143, 147, 147, 154, 154, 157, 157, 159, 170, 170, 191, 197, 197, 220, 237, 239, 239, 242, 242, 297, 307], "ζ = 3/2": [47, 47, 48, 48, 83, 97, 103, 103, 113, 113, 113, 129, 131, 131, 135, 135, 140, 140, 143, 150, 150, 152, 152, 162, 162, 162, 164, 164, 197, 198, 198, 221, 236, 239, 239, 243, 243, 298, 306]}}, "density_of_states": {"bin_width_cm-1": 20, "percent_of_modes": [0, 0, 1, 2, 8, 12, 19, 14, 10, 9, 7, 8, 3, 2, 2, 0]}, "mean_frequency_cm-1": 159, "mean_frequency_by_element_cm-1": {"Ta": 129, "Zn": 185}, "debye_temperature_of_the_mean_frequency_K": 306, "widest_gap_cm-1": 0, "zero_point_energy_meV_per_atom": 29.6, "vibrational_free_energy_meV_per_atom": {"50 K": 29, "100 K": 26, "200 K": 7, "298 K": -23, "600 K": -157, "1000 K": -396}, "vibrational_entropy_J_per_K_mol_atoms": {"50 K": 2.7, "100 K": 10.8, "200 K": 24.5, "298 K": 33.6, "600 K": 50.6, "1000 K": 63.2}, "isochoric_heat_capacity_J_per_K_mol_atoms": {"50 K": 6.9, "100 K": 16.4, "200 K": 22.2, "298 K": 23.6, "600 K": 24.6, "1000 K": 24.8}, "isochoric_specific_heat_at_298_K_J_per_g_K": 0.199, "mean_on_site_force_constant_N_per_m": {"Ta": 193, "Zn": 142}, "rms_displacement_along_one_axis_at_298_K_Å": {"Ta": 0.058, "Zn": 0.069}, "rms_displacement_along_one_axis_at_0_K_Å": {"Ta": 0.028, "Zn": 0.039}, "rms_displacement_by_axis_at_298_K_Å": {"Ta": {"c": 0.057, "perpendicular to c": 0.059}, "Zn": {"c": 0.073, "perpendicular to c": 0.067}}}, "ground_state": {"method": "r²SCAN", "program": "dft", "energy_above_hull_meV_per_atom": 0, "magnetic_order": "none"}, "notes_on_the_results": {"notes": ["The zone's boundary is listed only where a wave doubles the cell. The softest mode there has 66% of its kinetic energy on Ta and 34% on Zn, and moves the atoms mostly perpendicular to c.", "The spectrum has no gap wider than 6 cm⁻¹."]}, "run_times": {"this_property": ["r²SCAN single point (13 atoms, 512 k-points): 35 s on 4 vCPUs (Intel Xeon).", "r²SCAN single point, 88 runs: from 35 s (13 atoms, 512 k-points) to 8.1 min (52 atoms, 128 k-points) on 16 vCPUs (Intel Xeon), summing to 4.5 h.", "phonopy, phonon spectrum and thermal properties from given force constants (13 atoms): 2 s on 4 vCPUs (AMD EPYC).", "phonopy, phonon density of states from given force constants (13 atoms): 2 s on 4 vCPUs (Intel Xeon).", "phonopy, phonon dispersion from given force constants (13 atoms): 2 s on 4 vCPUs (AMD EPYC).", "Together these used 72 vCPU-hours."]}}